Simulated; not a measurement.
{"formula": "Ba2MgGa4Ge3", "space_group": "P-4m2", "property": "Bader charges", "method": {"name": "r²SCAN, with Bader's analysis of the density", "program": "our DFT code", "known_error": "In our tests on over 100 crystals, our DFT code's and VASP's mean charges of an element differed by 0.01 e in the median, and by about 0.3 e at most, in perchlorates, where our DFT code's match a calculation with all the electrons."}, "notes": ["Sites are numbered by element in the order of the structure's list, and are given only where an element's atoms differ by 0.05 e or more.", "A Bader charge is not an oxidation state: in a salt it's usually smaller, and in an alloy it also counts how the atoms share the space.", "Our own script averages the atoms' charges, and gives any maximum of the density on a bond between two like atoms of a non-metal or metalloid to those atoms.", "Electrons between the atoms, as in an electride, count as an atom's unless the density has a maximum there."], "values": {"mean_charges_e": {"Ba": 1.22, "Mg": 1.37, "Ga": -0.44, "Ge": -0.69}, "charges_of_unlike_sites_e": {"Ga1": 0.01, "Ga2": 0.01, "Ga3": -0.88}, "mean_basin_volumes_Å3": {"Ba": 26.9, "Mg": 8.4, "Ga": 24.0, "Ge": 25.6}}, "structure": {"cell": {"a": 4.733, "c": 10.492}, "sites": [["Ba", "2g", 0, 0.5, 0.2548], ["Mg", "1a", 0, 0, 0], ["Ga", "1c", 0.5, 0.5, 0.5], ["Ga", "1d", 0, 0, 0.5], ["Ga", "2g", 0, 0.5, 0.8672], ["Ge", "1b", 0.5, 0.5, 0], ["Ge", "2g", 0, 0.5, 0.6189]], "relaxed_in": "r²SCAN", "starting_structure": "a calculated one from the Alexandria database"}, "ground_state": {"method": "r²SCAN", "program": "our DFT code", "energy_above_hull_meV_per_atom": 122, "magnetic_order": "none"}, "run_times": {"this_property": ["Our DFT code, r²SCAN single point with Bader charges (10 atoms, 384 k-points): 49 s on 4 vCPUs (Intel Xeon)."]}}